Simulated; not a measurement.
{"formula": "Zr3Ga4", "space_group": "Cmcm", "property": "Bader charges", "method": {"name": "r²SCAN, with Bader's analysis of the density", "program": "our DFT code", "known_error": "In our tests on over 100 crystals, our DFT code's and VASP's mean charges of an element differed by 0.01 e in the median, and by about 0.3 e at most, in perchlorates, where our DFT code's match a calculation with all the electrons."}, "notes": ["Sites are numbered by element in the order of the structure's list, and are given only where an element's atoms differ by 0.05 e or more.", "A Bader charge is not an oxidation state: in a salt it's usually smaller, and in an alloy it also counts how the atoms share the space.", "Our own script averages the atoms' charges, and gives any maximum of the density on a bond between two like atoms of a non-metal or metalloid to those atoms.", "Electrons between the atoms, as in an electride, count as an atom's unless the density has a maximum there."], "structure": {"cell": {"a": 3.873, "b": 10.115, "c": 13.193}, "sites": [["Zr", "4c", 0, 0.0119, 0.25], ["Zr", "8f", 0, 0.3009, 0.1], ["Ga", "4a", 0, 0, 0], ["Ga", "4c", 0, 0.7415, 0.25], ["Ga", "8f", 0, 0.4099, 0.6041]], "relaxed_in": "r²SCAN", "starting_structure": "a calculated one from the Alexandria database"}, "values": {"mean_charges_e": {"Zr": 1.32, "Ga": -0.99}, "charges_of_unlike_sites_e": {"Ga1": -0.51, "Ga2": -1.18, "Ga3": -1.14}, "mean_basin_volumes_Å3": {"Zr": 16.4, "Ga": 20.0}}, "ground_state": {"method": "r²SCAN", "program": "our DFT code", "energy_above_hull_meV_per_atom": 45, "magnetic_order": "none"}, "run_times": {"this_property": ["Our DFT code, r²SCAN single point with Bader charges (14 atoms, 450 k-points): 19 s on 16 vCPUs (AMD EPYC)."]}}